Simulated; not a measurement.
{"material": "Hf0.25Zr0.75O2 with Ga on 12.5% of the cation sites and compensating vacancies on 3.12% of the O sites, stress-free", "series": ["Fluorite oxides with 4 Ga on cation sites and 2 anion vacancies, in a cell of 32 formula units, stress-free: the host changes", "Hf0.25Zr0.75O2 with 4 X on cation sites and 2 anion vacancies, in a cell of 32 formula units, stress-free: the element X changes", "Hf0.25Zr0.75O2 with 2n Ga on cation sites and n anion vacancies, in a cell of 32 formula units, stress-free: the number n changes"], "method": "Plane-wave PAW DFT in our DFT code, with static nuclei, in a neutral periodic cell of 32 formula units, Zr21Hf7Ga4O62. Structures were searched with the learned potential PET-MAD, which also proposed the steps, and relaxed on r²SCAN+rVV10's forces at the k-point (¼, ¼, ¼). Values in r²SCAN, PBEsol and LDA are each relaxed again in that functional, on its own lattice, and HSE06's are single points on the r²SCAN+rVV10 structures. Energies, gaps and charges are taken on four k-points that include Γ, after a search for lower electronic states, which also tries spin in the main method, and in the others if the gap is narrow. A gap is between the last filled and the first empty level there, a defect's included. The smooth cutoff is centred at 570 eV, or 510 eV in HSE06. The cell's edges are free and its angles held, but for the monoclinic phase's own. The polar phase's long axis is a, its polar and spacer layers alternate along b, and its polar axis is c. Space groups are those of the pure oxides. Each phase was tested for a plateau by relaxing its atoms further, towards 0.001 eV/Å, and then its cell if they moved, and any fall of over 0.5 meV per formula unit was kept. The cations are in one fixed quasi-random arrangement. Coordinations are Hoppe's effective ones, with their weighted bond lengths. PET-MAD tried each compensating vacancy or guest anion on each site in turn, separately in each stress-free phase. With several such vacancies that reaches only a few of their arrangements, so a phase's lowest one may lie several to tens of meV per formula unit under the one that is given. The search for the tetragonal phase leans against forms in which Hf and Zr lose their eighth bond, and of two searches for a sevenfold phase, one that keeps it whole is preferred to one that half collapses. Two cells' levels are lined up by the mean electrostatic potential at their O atoms. There is no vibrational, surface or interface energy.", "known_errors": ["The checks against measurements give mean differences, for r²SCAN+rVV10 unless another method is named. Our marks were set beforehand. A value's is in brackets, and changes between compositions or stresses have to be within 50% of their size, with 80% going the right way.", "The polar phase's lattice constants, against measured ones of HfO2 with Ce, Y or Zr and of ZrO2: 0.6% off on 16 values (mark 1%). This met our marks.", "The HSE06 gap, against a film of Hf0.5Zr0.5O2: 6% too high on 1 value (mark 10%). This met our marks.", "The tetragonal phase's energy over the monoclinic's at 0 K, against the heats of that change in hot HfO2 and ZrO2: 28% too high on 2 values (mark 30%); the change is 98% off. This missed our marks.", "Whether the dopants with which one lab found a high remanent polarisation (Y, La, Sr, Ba, Nd, Sm and Er) favour polar over monoclinic HfO2, at 6.25%, more than those with a low one (Al, Ga, In, Mg, Co and Ni): 42 of 42 pairs go the right way. This met our marks. The order within either group wasn't tested.", "Which way HfO2's phases move with more Y, Sr, Ba, Mg or Ce, against experiment: 5 of 6 go the right way. This met our marks. The wrong one is Mg's.", "Other dopants weren't checked, nor the effects of vacancies or strain.", "VASP's r²SCAN+rVV10 differs by 6% on 23 energies (of 36 meV per formula unit on average).", "In undoped crystals, on 33 energies (of 47 meV per formula unit on average), the differences from the RPA are 6% for r²SCAN+rVV10, 33% for r²SCAN, 13% for PBEsol, 35% for LDA and 50% for HSE06.", "A doped cell's stress-free phases are searched twice, the second time harder. So a lower form may remain.", "Another quasi-random arrangement of the dopants changed 84 energies between phases by 24% on average, and 28 meV per formula unit at most."], "doubts": ["Some of these results are doubtful; see the notes after them."], "energy_over_the_polar_phase_meV_per_formula_unit": {"monoclinic (P2₁/c)": {"r²SCAN+rVV10": -32.5, "r²SCAN": -45.1, "PBEsol": -47.1, "LDA": -36.4, "HSE06": -56.9, "methods_agree_on_the_sign": "yes"}, "antipolar orthorhombic (Pbca)": {"r²SCAN+rVV10": 18.8, "r²SCAN": 26.2, "PBEsol": 18.6, "LDA": 12.6, "HSE06": 31.5, "methods_agree_on_the_sign": "yes"}, "tetragonal (P4₂/nmc)": {"r²SCAN+rVV10": -37.6, "r²SCAN": -31.4, "PBEsol": -34.4, "LDA": -46.3, "HSE06": -29.7, "methods_agree_on_the_sign": "yes"}}, "lowest_of_these": {"r²SCAN+rVV10": "tetragonal", "r²SCAN": "monoclinic", "PBEsol": "monoclinic", "LDA": "tetragonal", "HSE06": "monoclinic"}, "r²SCAN+rVV10_over_the_polar_phase_in_two_other_quasi_random_arrangements_searched_once_meV_per_formula_unit": [{"monoclinic": -43.5, "antipolar": -3.7, "tetragonal": -32.7}, {"monoclinic": -32.7, "antipolar": 10.7, "tetragonal": -21.6}], "changes": {"from": "Hf0.25Zr0.75O2, stress-free", "the monoclinic (P2₁/c) phase's energy over the polar phase's, in meV per formula unit": {"r²SCAN+rVV10": 3.9, "r²SCAN": 7.8, "PBEsol": 7.4, "LDA": 5.3, "HSE06": 7.0, "methods_agree_on_the_sign": "yes"}, "the antipolar orthorhombic (Pbca) phase's energy over the polar phase's, in meV per formula unit": {"r²SCAN+rVV10": 34.1, "r²SCAN": 37.7, "PBEsol": 31.2, "LDA": 27.1, "HSE06": 40.5, "methods_agree_on_the_sign": "yes"}, "the tetragonal (P4₂/nmc) phase's energy over the polar phase's, in meV per formula unit": {"r²SCAN+rVV10": -77.9, "r²SCAN": -74.7, "PBEsol": -72.6, "LDA": -70.9, "HSE06": -72.5, "methods_agree_on_the_sign": "yes"}, "the polar phase's gap, in eV": {"r²SCAN+rVV10": -0.19, "r²SCAN": -0.16, "PBEsol": -0.18, "LDA": -0.17, "HSE06": -0.19, "methods_agree_on_the_sign": "yes"}, "the polar phase's last filled and first empty levels, in eV": {"HSE06": [0.01, -0.18]}}, "phases": {"polar orthorhombic (Pca2₁)": {"search": "PET-MAD relaxed 387 starts, of which 128 kept this phase, and r²SCAN+rVV10 refined 9.", "r²SCAN+rVV10": {"a_b_c_A": [5.258, 5.028, 5.07], "volume_per_cation_site_A3": 33.5, "by_element": {"Ga": {"coordination": 5.1, "bond_A": 1.958, "bader_charge_e": 2.0}, "Zr": {"coordination": 6.4, "bond_A": 2.131, "bader_charge_e": 2.68}, "Hf": {"coordination": 6.3, "bond_A": 2.112, "bader_charge_e": 2.72}, "O": {"coordination": 3.2, "bond_A": 2.104, "bader_charge_e": -1.34}}, "mean_anion_shifts_from_fluorite_A": {"tetragonal_along_a": 0.378, "polar_along_c": 0.189, "antipolar_along_c": 0.224}, "rms_shift_from_the_pure_phase_A": 0.28}, "r²SCAN": {"a_b_c_A": [5.279, 5.039, 5.084]}, "PBEsol": {"a_b_c_A": [5.249, 5.023, 5.063]}, "LDA": {"a_b_c_A": [5.195, 4.987, 5.022]}, "gap_eV": {"r²SCAN+rVV10": 4.3, "r²SCAN": 4.32, "PBEsol": 3.77, "LDA": 3.8, "HSE06": 5.43}, "lowest_sites_found": [{"what": "anion vacancy", "bonded_sites": ["Ga", "Hf", "Zr"], "nearest_dopant_A": 2.1, "nearest_vacancy_A": 2.8}, {"what": "anion vacancy", "bonded_sites": ["Ga", "Zr", "Zr"], "nearest_dopant_A": 2.2, "nearest_vacancy_A": 2.8}]}, "monoclinic (P2₁/c)": {"search": "PET-MAD relaxed 171 starts, of which 170 kept this phase, and r²SCAN+rVV10 refined 13.", "r²SCAN+rVV10": {"a_b_c_A": [5.299, 5.108, 5.158], "angles_deg": [90.0, 90.0, 99.1], "volume_per_cation_site_A3": 34.46, "by_element": {"Ga": {"coordination": 5.0, "bond_A": 1.958, "bader_charge_e": 2.01}, "Zr": {"coordination": 6.4, "bond_A": 2.127, "bader_charge_e": 2.67}, "Hf": {"coordination": 6.6, "bond_A": 2.121, "bader_charge_e": 2.72}, "O": {"coordination": 3.3, "bond_A": 2.105, "bader_charge_e": -1.34}}}, "r²SCAN": {"a_b_c_A": [5.316, 5.123, 5.166], "angles_deg": [90.0, 90.0, 99.2]}, "PBEsol": {"a_b_c_A": [5.291, 5.105, 5.156], "angles_deg": [90.0, 90.0, 99.4]}, "LDA": {"a_b_c_A": [5.242, 5.061, 5.119], "angles_deg": [90.0, 90.0, 99.3]}, "gap_eV": {"r²SCAN+rVV10": 4.18, "r²SCAN": 4.22, "PBEsol": 3.68, "LDA": 3.67, "HSE06": 5.32}, "last_filled_and_first_empty_levels'_shifts_from_the_polar_phase_eV": {"HSE06": [0.02, -0.1]}, "lowest_sites_found": [{"what": "anion vacancy", "bonded_sites": ["Ga", "Zr", "Zr"], "nearest_dopant_A": 2.1, "nearest_vacancy_A": 5.6}, {"what": "anion vacancy", "bonded_sites": ["Ga", "Zr", "Zr"], "nearest_dopant_A": 2.0, "nearest_vacancy_A": 5.6}]}, "antipolar orthorhombic (Pbca)": {"search": "PET-MAD relaxed 171 starts, of which 166 kept this phase, and r²SCAN+rVV10 refined 18.", "r²SCAN+rVV10": {"a_b_c_A": [5.187, 5.03, 5.062], "volume_per_cation_site_A3": 33.01, "by_element": {"Ga": {"coordination": 5.0, "bond_A": 1.969, "bader_charge_e": 1.99}, "Zr": {"coordination": 6.7, "bond_A": 2.145, "bader_charge_e": 2.68}, "Hf": {"coordination": 6.6, "bond_A": 2.117, "bader_charge_e": 2.72}, "O": {"coordination": 3.3, "bond_A": 2.116, "bader_charge_e": -1.34}}}, "r²SCAN": {"a_b_c_A": [5.198, 5.044, 5.076]}, "PBEsol": {"a_b_c_A": [5.181, 5.023, 5.055]}, "LDA": {"a_b_c_A": [5.139, 4.985, 5.014]}, "gap_eV": {"r²SCAN+rVV10": 4.21, "r²SCAN": 4.24, "PBEsol": 3.67, "LDA": 3.69, "HSE06": 5.35}, "last_filled_and_first_empty_levels'_shifts_from_the_polar_phase_eV": {"HSE06": [-0.03, -0.11]}, "lowest_sites_found": [{"what": "anion vacancy", "bonded_sites": ["Ga", "Zr", "Zr"], "nearest_dopant_A": 2.1, "nearest_vacancy_A": 4.8}, {"what": "anion vacancy", "bonded_sites": ["Ga", "Ga", "Hf", "Zr"], "nearest_dopant_A": 2.2, "nearest_vacancy_A": 4.8}]}, "tetragonal (P4₂/nmc)": {"search": "PET-MAD relaxed 171 starts, of which 171 kept this phase, and r²SCAN+rVV10 refined 17.", "r²SCAN+rVV10": {"a_b_c_A": [5.146, 5.057, 5.083], "volume_per_cation_site_A3": 33.07, "by_element": {"Ga": {"coordination": 4.3, "bond_A": 1.894, "bader_charge_e": 1.98}, "Zr": {"coordination": 6.6, "bond_A": 2.145, "bader_charge_e": 2.69}, "Hf": {"coordination": 6.7, "bond_A": 2.134, "bader_charge_e": 2.73}, "O": {"coordination": 3.2, "bond_A": 2.107, "bader_charge_e": -1.35}}, "rms_shift_from_the_pure_phase_A": 0.4, "share_of_Hf_and_Zr_with_eight_bonds_of_those_that_vacancies_allow": 0.43}, "r²SCAN": {"a_b_c_A": [5.165, 5.069, 5.094]}, "PBEsol": {"a_b_c_A": [5.136, 5.051, 5.076]}, "LDA": {"a_b_c_A": [5.091, 5.009, 5.034]}, "gap_eV": {"r²SCAN+rVV10": 4.26, "r²SCAN": 4.27, "PBEsol": 3.71, "LDA": 3.7, "HSE06": 5.39}, "last_filled_and_first_empty_levels'_shifts_from_the_polar_phase_eV": {"HSE06": [0.0, -0.04]}, "lowest_sites_found": [{"what": "anion vacancy", "bonded_sites": ["Ga", "Ga", "Hf", "Zr"], "nearest_dopant_A": 2.1, "nearest_vacancy_A": 3.2}, {"what": "anion vacancy", "bonded_sites": ["Ga", "Hf", "Zr", "Zr"], "nearest_dopant_A": 2.1, "nearest_vacancy_A": 3.2}]}, "non-polar orthorhombic (Pbcn)": {"search": "PET-MAD relaxed 395 starts, of which 19 kept this phase, and r²SCAN+rVV10 refined 5.", "not_found": "In r²SCAN+rVV10 it relaxed to a structure nearer to the tetragonal phase. It ended 0.36 Å rms from the pure tetragonal phase, with 4 atoms over 0.7 Å from its sites, and 48% of the way to the polar phase. That end lies at -11.0 meV per formula unit from the polar phase."}}, "r²SCAN+rVV10_structure_of_the_polar_phase": {"cell_A": [[10.516, 0.0, 0.0], [0.0, 10.055, 0.0], [0.0, 0.0, 10.139]], "fractional_positions": {"Ga": "0.0007 0.0033 0.0074; 0.2121 0.5006 0.2579; 0.5314 0.4972 0.5147; 0.5036 0.7094 0.7251", "Zr": "0.0162 0.0085 0.4960; 0.9874 0.2390 0.2420; 0.0180 0.5092 0.9964; 0.0070 0.4993 0.5025; 0.9949 0.7502 0.2446; 0.9886 0.7489 0.7442; 0.2426 0.0140 0.2399; 0.2310 0.0257 0.7617; 0.2712 0.2706 0.0255; 0.2618 0.2485 0.5028; 0.2375 0.5127 0.7419; 0.2682 0.7336 0.9952; 0.5060 0.0215 0.0233; 0.5076 0.0031 0.5006; 0.4910 0.7347 0.2513; 0.7353 0.0059 0.2486; 0.7620 0.2329 0.4971; 0.7377 0.5058 0.2481; 0.7436 0.5058 0.7483; 0.7711 0.7471 0.9952; 0.7627 0.7403 0.4976", "Hf": "0.9772 0.2336 0.7499; 0.2569 0.7238 0.4705; 0.4919 0.2719 0.2738; 0.4794 0.2441 0.7560; 0.5251 0.5173 0.9884; 0.7176 0.9992 0.7568; 0.7625 0.2422 0.9968", "O": "0.1453 0.1483 0.1276; 0.1149 0.1386 0.3733; 0.1263 0.1535 0.6261; 0.0888 0.1034 0.8774; 0.0743 0.4017 0.1683; 0.1769 0.4083 0.4266; 0.0655 0.4085 0.6810; 0.1861 0.4150 0.9209; 0.1479 0.6359 0.1265; 0.0981 0.6329 0.3740; 0.1413 0.6450 0.6191; 0.1157 0.6495 0.8724; 0.0873 0.8986 0.1352; 0.1703 0.8888 0.3883; 0.0902 0.9020 0.6595; 0.2867 0.8593 0.8406; 0.3985 0.1397 0.1456; 0.3621 0.1131 0.3852; 0.3778 0.0985 0.6368; 0.3510 0.1192 0.8975; 0.3250 0.3706 0.1899; 0.4294 0.3580 0.4429; 0.3158 0.3402 0.6820; 0.4346 0.3532 0.9268; 0.4102 0.6393 0.0947; 0.3356 0.6208 0.3284; 0.3924 0.6183 0.5982; 0.3797 0.6156 0.8536; 0.3427 0.8883 0.1110; 0.4142 0.8447 0.4187; 0.6414 0.1414 0.1259; 0.6112 0.1385 0.3776; 0.6279 0.1314 0.6297; 0.5991 0.1440 0.8820; 0.5725 0.4130 0.1647; 0.6714 0.3930 0.4143; 0.5700 0.4028 0.6810; 0.6890 0.4124 0.9236; 0.6494 0.6461 0.1227; 0.6016 0.6299 0.3759; 0.6424 0.6271 0.6175; 0.6205 0.6511 0.8637; 0.5702 0.9085 0.1843; 0.6728 0.9021 0.4261; 0.5443 0.8849 0.6785; 0.6615 0.9065 0.9331; 0.8911 0.1049 0.1118; 0.8640 0.1051 0.3683; 0.8832 0.0996 0.6187; 0.8382 0.1190 0.8590; 0.8216 0.3405 0.1710; 0.9266 0.3388 0.4185; 0.8219 0.3415 0.6654; 0.9351 0.3397 0.9238; 0.8965 0.6123 0.1248; 0.8561 0.6063 0.3765; 0.8895 0.6121 0.6258; 0.8703 0.6114 0.8743; 0.8268 0.8473 0.1714; 0.9270 0.8453 0.4217; 0.8134 0.8428 0.6776; 0.9327 0.8581 0.9156"}}, "notes_on_the_results": {"doubts": ["The cell that is listed as the polar phase is strongly distorted, and lies 27% of the way to the tetragonal phase. The other energies count from it.", "The cell that is listed as tetragonal is so only on average. It has distorted with the cell's own period, and only 43% of the Hf and Zr that could have eight bonds keep them. An undistorted tetragonal phase would lie higher."]}, "run_times": ["one phase's search with PET-MAD, and its r²SCAN+rVV10 relaxations in our DFT code, 20 runs (94 atoms): 589 to 7,644 s each on 8 vCPUs (AMD EPYC, AMD EPYC 9755, Intel Xeon, Intel Xeon 6975P-C).", "tighter r²SCAN+rVV10 relaxations of the phases in our DFT code, 12 runs (94 atoms): 53 to 98 s each on 8 vCPUs (AMD EPYC 9755).", "r²SCAN+rVV10 single points in our DFT code, with a search for lower electronic states and Bader charges (94 atoms): 1,447 s on 8 vCPUs (AMD EPYC 9755).", "the phases, bands and saddle relaxed again in r²SCAN, in our DFT code, with steps from PET-MAD (94 atoms): 1,216 s on 8 vCPUs (AMD EPYC 9755).", "tighter r²SCAN relaxations of the phases in our DFT code (94 atoms): 250 s on 8 vCPUs (AMD EPYC 9755).", "r²SCAN single points in our DFT code, with a search for lower electronic states (94 atoms): 483 s on 8 vCPUs (AMD EPYC 9755).", "the phases, bands and saddle relaxed again in PBEsol, in our DFT code, with steps from PET-MAD (94 atoms): 554 s on 8 vCPUs (AMD EPYC 9755).", "tighter PBEsol relaxations of the phases in our DFT code (94 atoms): 171 s on 8 vCPUs (AMD EPYC 9755).", "PBEsol single points in our DFT code, with a search for lower electronic states (94 atoms): 138 s on 8 vCPUs (AMD EPYC 9755).", "the phases, bands and saddle relaxed again in LDA, in our DFT code, with steps from PET-MAD (94 atoms): 882 s on 8 vCPUs (AMD EPYC 9755).", "tighter LDA relaxations of the phases in our DFT code (94 atoms): 149 s on 8 vCPUs (AMD EPYC 9755).", "LDA single points in our DFT code, with a search for lower electronic states (94 atoms): 120 s on 8 vCPUs (AMD EPYC 9755).", "HSE06 single points in our DFT code, with a search for lower electronic states (94 atoms): 53 s on one H100.", "r²SCAN+rVV10 single points in our DFT code, with a search for lower electronic states, 2 runs (94 atoms): 187 to 248 s each on 8 vCPUs (AMD EPYC 9755)."]}